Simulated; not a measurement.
{"formula": "Zr(SeO3)2", "space_group": "P2_1/c", "property": "lattice thermal conductivity", "of": {"temperature_K": 600}, "method": {"name": "the phonons' Boltzmann equation with three-phonon, four-phonon and isotope scattering, and wave-like tunnelling between branches, on forces from r²SCAN", "program": "The DFT code, phono3py 4.13 and FourPhonon 1.3, with our own scripts for the force constants", "known_error": "In our tests near 300 K, some in PBEsol, crystals that were too anharmonic for this method or had imaginary modes came out at 0.3 to 4 times the measured value."}, "notes": ["The crystal is taken as perfectly ordered, and any mixing of its elements on one kind of site, as in a solid solution, would usually lower the conductivity, and greatly if their masses differ widely.", "An element's sites are numbered in the order in which the structure lists them.", "Wavevectors q are in the reciprocal axes of the conventional cell.", "The remaining notes are on the crystal's structure and ground state.", "The gap in r²SCAN is typically 20 to 30% too narrow, by our tests."], "caution": "Some of these results are doubtful; see the notes after them.", "values": {"conductivity_W_per_m_K": null}, "structure": {"cell": {"a": 5.002, "b": 8.705, "c": 7.029, "beta": 110.5}, "sites": [["Zr", "2a", 0, 0, 0], ["Se", "4e", 0.349, 0.1318, 0.662], ["O", "4e", 0.108, 0.0411, 0.7421], ["O", "4e", 0.2375, 0.1832, 0.156], ["O", "4e", 0.3604, 0.641, 0.6215]], "relaxed_in": "r²SCAN", "starting_structure": "a guess, made by putting other elements into another crystal's structure, and relaxing or resizing it with learned potentials"}, "ground_state": {"method": "r²SCAN", "program": "dft", "energy_above_hull_meV_per_atom": 0, "magnetic_order": "none"}, "notes_on_the_results": {"notes": ["The conductivity isn't settled, since the calculation gives its phonons a mean width of 14.3% of their frequencies, which is too wide for the method, whose limit is 8%. That width may be the method's error, since the crystal has stiff bonds, with phonons up to 929 cm⁻¹, and where such bonds swing, as in a molecular ion, this method can overstate four-phonon scattering. Without four-phonon scattering, whose calculated rates are unsure once they are so high, the mean width would be 6.3%. The fitted force constants give no imaginary phonon.", "The solution itself came to 0.93 W/(m K), as a mean over directions. That and the figures below may be far off, and count as no values. In our tests, crystals that were too anharmonic mostly came out at 0.4 to 0.9 times their measured conductivities, but CuI at 4 times. The force constants were fitted to the forces in 78 randomly displaced supercells, with Born charges found by perturbation theory with r²SCAN.", "By direction, the solution came to 1.03 W/(m K) along a, 1.00 along b and 0.70 along c, and its principal values are 0.70, 1.00 and 1.09. The lowest lies 2° from c.", "The heat capacity is 2.38 MJ/(m³ K). In displacements as large as classical thermal motion's, the cubic forces are 21% of the harmonic ones. The strongest bonds set that figure, which says little of a loosely held atom. Over all the modes, most of which carry little heat, the phonons' widths are on average 14.3% of their frequencies, and would be 6.3% without four-phonon scattering. Four-phonon collisions make 52% of the scattering of those that carry the heat.", "Half of the heat is carried by phonons below 80 cm⁻¹, and nine tenths below 472, in a spectrum that reaches 929 and whose widest gap runs from 513 to 670. Half is carried by free paths of over 0.52 nm, in modes that hold 6.3% of the heat capacity. Half is carried by phonons that are faster than 1.7 km/s, and half by those that live longer than 0.33 ps. These medians follow whichever modes still carry the heat, so more scattering can raise them.", "By frequency, in steps of 100 cm⁻¹ from zero, the shares of the heat are 57, 15, 9, 9, 3, 0, 1, 1 and 5%. By branch, counted from the lowest at each wavevector, the first 6 carry 15, 11, 12, 4, 3 and 3%, and the other 48 together 52%.", "These are the 8 modes with the largest shares of the heat on this mesh of 385 wavevectors, each with its number of equivalent wavevectors, its frequency, speed and lifetime, and their joint share: branch 3 at q = (0, 1/5, 0), ×2, 31 cm⁻¹, 3.7 km/s, 2.7 ps, 2.3%; branch 3 at q = (1/11, 0, −1/7), ×2, 23 cm⁻¹, 3.6 km/s, 3.2 ps, 2.2%; branch 3 at q = (0, 0, 1/7), ×2, 25 cm⁻¹, 3.7 km/s, 2.0 ps, 1.4%; branch 1 at q = (1/11, 0, 0), ×2, 13 cm⁻¹, 2.0 km/s, 7.3 ps, 1.3%; branch 2 at q = (1/11, 0, −1/7), ×2, 18 cm⁻¹, 2.1 km/s, 6.0 ps, 1.3%; branch 2 at q = (0, 0, 1/7), ×2, 20 cm⁻¹, 3.1 km/s, 2.4 ps, 1.2%; branch 1 at q = (1/11, 1/5, −1/7), ×4, 24 cm⁻¹, 2.3 km/s, 2.2 ps, 1.0%; branch 1 at q = (0, 0, 1/7), ×2, 15 cm⁻¹, 2.1 km/s, 4.0 ps, 0.9%. The modes nearest Γ also stand for the longer waves that the mesh misses, so their shares, and those of the lowest frequencies, depend on the mesh. The four-phonon rates are sampled at random, so the lifetime and share of a mode that is scattered mostly that way can be far off.", "It would be 46% higher without four-phonon scattering, the same with one isotope of each element, and the same by relaxation times, which treat every collision as resisting the flow. Tunnelling between modes gives 72% of it, or 0.67 W/(m K), which is left out of the shares of the heat above. Our own correction for the longest sound waves, which phono3py's mesh samples poorly, gives 2% of the conductivity. In grains of 100 nm, whose walls scatter every phonon, it is 0.92 W/(m K), or 99% as much. That includes 0.67 W/(m K) of tunnelling, which was calculated again with the walls' scattering added to the modes' widths. Of the heat in those grains, tunnelling aside, half is carried below 83 cm⁻¹ and nine tenths below 475, and the lowest three branches carry 36%. With tunnelling, the conductivity within such a grain is 1.02 W/(m K) along a, 0.99 along b and 0.69 along c. Tunnelling isn't calculated again for the mean values without four-phonon scattering and with one isotope of each element, but is held at 0.67 W/(m K).", "By the fitted force constants, the lowest optical mode at Γ is 26 cm⁻¹, with 44% of its kinetic energy on O (22% on O1 and 11% on O3), 32% on Zr and 25% on Se; and the lowest mode of the waves that double the cell, at q = (0, 1/2, 0), is 19 cm⁻¹, with 37% of its kinetic energy on Se, 36% on O (14% on O1 and 11% on O3) and 28% on Zr. Under 40 cm⁻¹ the fit can be off by tens of cm⁻¹, and can hide a weak instability. A mode can be low because its atoms are heavy, so these shares needn't show which atom is held most loosely.", "At 600 K its phonons are strongly damped. Heat then also shifts their frequencies, which is left out, and can change the value by a third or more. The widths and the four-phonon share may be too high, and the conductivity too low, since the crystal has stiff bonds, with phonons up to 929 cm⁻¹, and where such bonds swing, as in a molecular ion, this method can overstate four-phonon scattering.", "A separate calculation of its harmonic spectrum, by frozen waves, found no imaginary mode at its own wavevectors."]}, "run_times": {"this_property": ["Drawing of randomly displaced supercells: 2 s on 4 vCPUs (AMD EPYC).", "r²SCAN single point, 76 runs: from 7 s (72 atoms, 4 k-points) to 17 s (90 atoms, 6 k-points) on 16 vCPUs (AMD EPYC), summing to 14 min.", "r²SCAN single point, 6 runs: from 10 s (54 atoms, 4 k-points) to 25 s (72 atoms, 3 k-points) on 4 vCPUs (AMD EPYC), summing to 86 s.", "r²SCAN DFPT permittivity and Born charges with their ground state (18 atoms, 40 k-points, further k-points of its own for the field's response): 14 s on 16 vCPUs (AMD EPYC).", "phono3py and FourPhonon, phonon Boltzmann transport with three-phonon scattering and randomly sampled four-phonon processes, after a fit of force constants to given forces (18 atoms, 385 three-phonon q-points): 7.7 min on 16 vCPUs (Intel Xeon).", "Together these used 6.0 vCPU-hours."]}}